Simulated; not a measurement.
{"formula": "Ni2Si", "space_group": "Pnma", "property": "the elastic constants, and the bulk, shear and Young's moduli", "method": {"name": "small strains, starting from the crystal as relaxed in revTPSS", "program": "VASP 6.6.1", "run_in": "revTPSS", "as_run": ["VASP strained the relaxed crystal, in revTPSS."], "in_general": "The cell is strained slightly along each independent direction, its atoms are relaxed, and the elastic constants are read from the stresses, in the ground state's own method and magnetic order. The moduli are Hill's means for a dense polycrystal at 0 K. They say how a perfect crystal gives at first, and nothing of when it yields or breaks. Our DFT code, VASP or ABINIT gives the forces and stresses, and our own scripts fit the constants to them. Outside our DFT code they also relax the atoms, and they correct VASP's stress for its cutoff."}, "notes": ["VASP strained the relaxed crystal, in revTPSS."], "caution": "Some of these results are doubtful; see the notes after them.", "structure": {"cell": {"a": 4.879, "b": 3.701, "c": 6.997}, "sites": [["Ni", "4c", 0.0436, 0.25, 0.2101], ["Ni", "4c", 0.1723, 0.25, 0.5607], ["Si", "4c", 0.2043, 0.25, 0.888]], "relaxed_in": "revTPSS", "starting_structure": "a measured one from the Crystallography Open Database"}, "values": {"bulk_modulus_in_GPa": 231, "shear_modulus_in_GPa": 77, "Young's_modulus_in_GPa": 207}, "notes_on_the_results": {"notes": ["Elastic constants in GPa (atoms relaxed under strains of about 2%, x along a and y in the plane of a and b): C₁₁ = 302, C₁₂ = 165, C₁₃ = 164, C₂₂ = 385, C₂₃ = 187, C₃₃ = 379, C₄₄ = 70.2, C₅₅ = 58.8, C₆₆ = 77.0.", "A polycrystal, by Hill's mean: bulk modulus 231 GPa, shear modulus 76.6 GPa, Young's modulus 207 GPa, Poisson's ratio 0.35.", "The constants are rough, as a strained cell's atoms didn't fully settle."], "on_the_method": {"caveats": ["The constants are rough, as a strained cell's atoms didn't fully settle."]}}, "run_times": {"this_calculation": ["The learned potential PET-OMat, finite-difference Hessian to precondition DFT's relaxation, 6 runs (12 atoms): 13 to 14 s each on 4 vCPUs (AMD EPYC), summing to 79 s.", "VASP, revTPSS relaxation in a fixed cell for the elastic constants, 5 runs (12 atoms, 1,728 k-points): from 57 min (3 steps) to 2.3 h (10 steps) on 32 vCPUs, summing to 9.0 h.", "VASP, revTPSS relaxation in a fixed cell for the elastic constants, unconverged (12 atoms, 1,728 k-points, 26 steps): 5.9 h on 32 vCPUs (AMD EPYC).", "VASP, revTPSS single point for the elastic constants (12 atoms, 1,728 k-points): 19 min on 16 vCPUs (AMD EPYC).", "Together these used 484 vCPU-hours."]}}